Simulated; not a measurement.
{"material": "amorphous SiO₂/largely crystalline HfO₂ with an oxide layer of 50% Ba and 50% Dy", "family": "dipole layers between amorphous silica and largely crystalline hafnia", "design": {"dopant": "Dy", "codopant": "Ba", "share": 50}, "added_cations_1e14_per_cm2": {"Ba": 3.63, "Dy": 3.63}, "method": "Learned potentials made this structure. NEP89 quenched the two films, and PET-MAD relaxed them, and then, with every mass set to 25 u, melted the middle of the stack at 5000 K, held it at 3200 K for 4.5 ps, cooled it to 1400 K in 9 ps and then to 100 K, and relaxed it. r²SCAN in our DFT code at 500 eV (PAW, Γ point, dipole correction) then relaxed it for up to 12 steps, towards 0.12 eV/Å. Atoms tagged 0 stayed where the potentials put them, and those tagged 2 moved as one body. The undoped stacks' and crystalline oxides' values were calculated beforehand in our DFT code, with the same PAW files. A threshold shift is the vacuum step of a blank, which is the same stack with a layer of HfO₂, less this stack's. The learned potential is poor for open 4f shells, so it melted Y in place of Dy, and only the DFT relaxation tells the two apart. There Dy is trivalent, with its 4f electrons held in the core, so their levels are left out of the gap.", "check_against_measurements": "This method missed its check: for six elements, differences between mean shifts were 0.32 V off, where 0.25 was allowed and predicting no change gives 0.44. That supports a large change's direction, and not its size. The other quantities are unchecked. No measured shift was compared for Ba. Measured with Dy alone, in other stacks: about −0.25 V from a 1 nm cap, of which an unknown share reached the interface (Van Elshocht et al., Journal of Vacuum Science and Technology B 27, 209, 2009).", "limits": "There is no silicon channel, gate metal or fixed charge, and the layer was put at the interface by hand. The potentials have no explicit long-range electrostatics. PET-MAD's energies favour large dipoles more than r²SCAN's do, so it probably exaggerates differences between layers. The slab's free faces can set its gap. The melt's height is fixed by an assumed volume for each oxide, which the added thickness mostly repeats.", "note": "This is one small glass. Its step scatters from glass to glass by 0.6 to 1.2 V, depending on the layer, so only the mean of many is a prediction. A state's shares are as our DFT code divides it among the atoms, and another division would give other shares.", "caution": "Some of these results are doubtful; see the notes after them.", "zero_of_the_shifts": "The blank only adds HfO₂ to HfO₂, which should shift nothing, yet its vacuum step lies 0.26 ± 0.05 V from that of the stack with no layer, for an unknown cause. So the zero of these shifts is unsure by about that much, and those from the blank were mostly more negative than the measured ones.", "threshold_shift_of_all_cells_V": {"mean": -0.98, "standard_error": 0.08, "cells": 128, "mean_from_the_stack_with_no_layer": -0.715}, "r2SCAN": {"vacuum_step_hafnia_less_silica_eV": -1.164, "slab_gap_eV": 4.249, "highest_filled_state_shares": {"O": 0.94, "Si": 0.03, "Hf": 0.0, "Ba": 0.02, "Dy": 0.0}, "lowest_empty_state_shares": {"O": 0.38, "Si": 0.0, "Hf": 0.61, "Ba": 0.01, "Dy": 0.0}, "threshold_shift_V": -0.613, "largest_force_left_eV_per_angstrom": 0.493, "dopants": {"Ba": {"effective_coordination_number": 6.31, "oxygen_bond_angstrom": 2.788, "share_of_its_oxygens_on_Si": 0.77, "share_of_its_oxygens_on_Hf": 0.31}, "Dy": {"effective_coordination_number": 5.24, "oxygen_bond_angstrom": 2.258, "share_of_its_oxygens_on_Si": 0.75, "share_of_its_oxygens_on_Hf": 0.4}}, "Si_O_Si_bridges": 38, "oxygens_on_one_Si": 20, "O_O_bonds": 0}, "structure_from_the_learned_potentials": {"cell_angstrom": [10.5, 10.5, 30.0], "elements": "O O Si O Si Si Si O O O O Si O O O O O O O Si O Si O Si O Si Si O O Si O Si O O O O O Si O O Si O Si Si O O Si O O O O Si Si O O O Si O Si O O O O O O O O Si O Si Si O O O O O Hf O O Hf Hf Hf O O Hf O O O O O Hf O O Hf Hf Hf Hf O O O O O Hf O Hf O O O Hf O O O O O O O Hf Hf Hf Hf Hf O Hf Hf O O O O O O Hf O O Hf O O O Hf O O Hf O O O O Ba Ba Dy Ba O O O O Dy Dy O O O Dy Ba O O", "tags": "101011100100100101101010100100100100001110111010000001001110011101100010112121111111211222211212121111211221211222221111112121111111211112211111111111111111111111", "positions_angstrom": [[3.49, 1.22, 10.033], [4.858, 1.587, 7.708], [5.086, 6.964, 9.59], [4.294, 5.002, 6.787], [0.896, 4.191, 14.668], [3.438, 0.577, 11.553], [3.126, 10.089, 15.468], [9.667, 4.363, 6.191], [8.791, 8.791, 8.334], [9.956, 3.539, 14.431], [9.619, 6.216, 7.854], [8.195, 3.984, 6.812], [4.783, 2.883, 14.541], [8.882, 0.385, 5.24], [7.023, 5.058, 6.456], [10.401, 3.891, 10.051], [2.601, 3.229, 5.975], [2.236, 10.09, 11.894], [8.328, 2.486, 10.936], [2.325, 1.642, 6.076], [4.328, 10.014, 14.352], [7.65, 1.052, 6.086], [7.415, 7.428, 15.147], [9.894, 7.629, 8.591], [4.271, 6.066, 10.713], [5.708, 5.776, 7.044], [1.197, 8.036, 6.315], [1.308, 5.397, 13.582], [0.794, 8.129, 7.912], [0.125, 5.529, 6.761], [6.105, 7.911, 10.341], [8.999, 10.402, 8.34], [2.305, 1.253, 7.679], [3.42, 7.001, 12.994], [0.942, 1.291, 5.333], [7.701, 0.554, 7.638], [5.988, 5.991, 8.631], [3.509, 1.893, 8.586], [7.494, 10.494, 11.288], [6.74, 9.063, 13.342], [3.538, 3.087, 13.554], [0.524, 9.231, 5.462], [6.365, 10.422, 12.428], [4.477, 5.896, 12.333], [1.029, 4.81, 16.165], [8.339, 3.732, 8.409], [8.159, 8.501, 14.172], [3.242, 3.494, 8.595], [4.696, 9.592, 7.152], [5.389, 7.23, 6.382], [7.774, 2.646, 6.033], [4.857, 0.524, 6.451], [4.173, 8.086, 7.06], [8.087, 5.01, 10.881], [3.883, 7.493, 8.553], [3.593, 0.827, 5.467], [8.823, 3.821, 10.005], [9.05, 7.882, 12.953], [2.339, 6.556, 14.202], [1.544, 5.079, 7.421], [6.196, 0.616, 5.552], [9.781, 0.68, 12.444], [3.363, 1.901, 12.499], [9.94, 7.353, 10.168], [0.556, 6.672, 5.694], [9.455, 0.419, 9.78], [3.386, 6.05, 15.332], [10.387, 0.167, 5.82], [2.803, 8.039, 6.199], [2.924, 4.26, 7.19], [8.844, 0.934, 11.183], [10.269, 0.291, 7.43], [4.986, 2.84, 21.485], [8.444, 1.1, 21.94], [6.042, 4.583, 22.936], [3.056, 1.192, 20.223], [1.767, 6.329, 23.913], [4.981, 6.328, 21.468], [6.595, 1.143, 13.481], [1.484, 6.292, 20.182], [6.608, 6.574, 18.471], [5.632, 1.139, 15.256], [6.957, 2.322, 16.21], [8.463, 8.055, 21.938], [9.452, 1.08, 23.691], [0.557, 1.098, 20.663], [10.076, 9.806, 19.211], [6.04, 1.082, 22.944], [8.238, 2.83, 24.038], [3.096, 8.081, 23.875], [6.93, 6.335, 22.318], [8.007, 8.022, 18.11], [9.878, 6.33, 19.226], [1.767, 9.826, 23.917], [4.034, 8.075, 22.041], [6.93, 2.831, 22.319], [1.457, 2.924, 20.164], [8.236, 6.325, 24.034], [7.412, 6.42, 20.286], [2.57, 9.919, 18.416], [4.774, 6.264, 17.715], [0.554, 8.078, 20.702], [9.454, 4.581, 23.678], [9.918, 2.866, 19.247], [6.657, 2.709, 18.161], [3.092, 1.078, 23.864], [0.015, 2.822, 22.975], [3.049, 8.033, 20.182], [6.93, 9.832, 22.322], [8.43, 4.587, 21.892], [2.496, 6.337, 22.053], [8.236, 9.826, 24.044], [0.014, 6.328, 22.978], [0.014, 9.826, 22.986], [6.04, 8.082, 22.945], [0.727, 4.576, 24.751], [3.966, 4.58, 21.965], [4.044, 1.092, 22.051], [6.832, 9.876, 18.165], [8.97, 4.544, 19.907], [3.621, 1.411, 18.294], [5.581, 0.912, 18.674], [9.452, 8.081, 23.687], [9.113, 8.139, 19.985], [3.094, 4.582, 23.863], [5.923, 6.193, 12.944], [2.086, 2.75, 18.236], [2.512, 9.831, 22.044], [7.49, 4.695, 18.238], [4.721, 3.178, 17.881], [3.591, 8.022, 18.203], [4.992, 9.835, 21.514], [0.727, 1.081, 24.76], [9.097, 1.064, 19.966], [9.186, 9.503, 14.923], [2.913, 4.636, 20.099], [0.422, 4.612, 20.708], [1.766, 2.828, 23.911], [0.726, 8.075, 24.758], [7.656, 9.813, 20.264], [1.547, 9.85, 20.177], [7.497, 2.805, 20.195], [6.321, 9.943, 16.258], [2.489, 2.871, 22.049], [3.506, 8.678, 16.262], [1.454, 5.503, 10.637], [7.571, 3.777, 13.324], [0.589, 9.548, 13.218], [10.252, 7.145, 16.511], [2.175, 3.167, 14.455], [3.826, 4.431, 12.633], [3.744, 0.878, 16.326], [1.365, 7.788, 14.479], [5.239, 7.912, 14.731], [3.072, 4.755, 17.254], [5.512, 8.419, 18.772], [1.613, 10.42, 15.062], [2.063, 6.601, 18.214], [7.942, 7.155, 11.185], [9.871, 1.319, 15.964], [4.916, 10.383, 11.75], [8.142, 1.018, 18.149]]}, "structure_after_r2SCAN": {"cell_angstrom": [10.5, 10.5, 30.0], "elements": "O O Si O Si Si Si O O O O Si O O O O O O O Si O Si O Si O Si Si O O Si O Si O O O O O Si O O Si O Si Si O O Si O O O O Si Si O O O Si O Si O O O O O O O O Si O Si Si O O O O O Hf O O Hf Hf Hf O O Hf O O O O O Hf O O Hf Hf Hf Hf O O O O O Hf O Hf O O O Hf O O O O O O O Hf Hf Hf Hf Hf O Hf Hf O O O O O O Hf O O Hf O O O Hf O O Hf O O O O Ba Ba Dy Ba O O O O Dy Dy O O O Dy Ba O O", "tags": "101011100100100101101010100100100100001110111010000001001110011101100010112121111111211222211212121111211221211222221111112121111111211112211111111111111111111111", "positions_angstrom": [[3.495, 1.339, 10.056], [4.858, 1.587, 7.708], [5.051, 6.927, 9.584], [4.294, 5.002, 6.787], [0.565, 4.35, 14.576], [3.371, 0.609, 11.508], [2.848, 10.446, 15.236], [9.667, 4.363, 6.191], [8.791, 8.791, 8.334], [9.646, 3.649, 14.424], [9.619, 6.216, 7.854], [8.195, 3.984, 6.812], [4.555, 3.19, 14.245], [8.882, 0.385, 5.24], [7.023, 5.058, 6.456], [10.195, 3.752, 10.258], [2.601, 3.229, 5.975], [2.173, 10.067, 11.612], [7.961, 2.429, 10.822], [2.325, 1.642, 6.076], [4.117, 10.22, 14.235], [7.65, 1.052, 6.086], [6.842, 7.552, 15.524], [9.894, 7.629, 8.591], [4.256, 5.916, 10.588], [5.708, 5.776, 7.044], [1.197, 8.036, 6.315], [0.841, 5.462, 13.352], [0.794, 8.129, 7.912], [0.125, 5.529, 6.761], [6.008, 7.882, 10.396], [8.999, 10.402, 8.34], [2.305, 1.253, 7.679], [2.781, 6.964, 12.405], [0.942, 1.291, 5.333], [7.701, 0.554, 7.638], [5.988, 5.991, 8.631], [3.509, 1.893, 8.586], [7.457, 10.296, 11.396], [6.378, 8.973, 13.404], [3.19, 3.192, 13.408], [0.524, 9.231, 5.462], [6.235, 10.347, 12.463], [4.031, 5.897, 12.201], [0.768, 5.182, 15.956], [8.339, 3.732, 8.409], [7.664, 8.243, 14.219], [3.242, 3.494, 8.595], [4.696, 9.592, 7.152], [5.389, 7.23, 6.382], [7.774, 2.646, 6.033], [4.857, 0.524, 6.451], [4.173, 8.086, 7.06], [7.879, 5.014, 10.809], [3.883, 7.493, 8.553], [3.593, 0.827, 5.467], [8.629, 3.766, 10.044], [8.177, 7.053, 13.221], [1.843, 6.702, 13.75], [1.544, 5.079, 7.421], [6.196, 0.616, 5.552], [9.581, 0.901, 12.437], [3.078, 1.83, 12.559], [9.921, 7.366, 10.174], [0.556, 6.672, 5.694], [9.344, 0.414, 9.816], [2.954, 6.394, 14.907], [10.387, 0.167, 5.82], [2.803, 8.039, 6.199], [2.924, 4.26, 7.19], [8.615, 0.966, 11.165], [10.269, 0.291, 7.43], [4.731, 3.504, 21.148], [8.181, 1.788, 21.598], [5.781, 5.251, 22.591], [2.811, 1.83, 19.89], [1.506, 6.998, 23.568], [4.733, 6.995, 21.135], [6.498, 1.152, 13.404], [1.224, 6.916, 19.896], [6.503, 7.225, 17.774], [5.377, 1.473, 15.038], [6.671, 2.842, 15.846], [8.184, 8.68, 21.601], [9.192, 1.749, 23.346], [0.331, 1.759, 20.387], [9.842, 10.481, 18.94], [5.78, 1.751, 22.598], [7.978, 3.499, 23.692], [2.836, 8.749, 23.529], [6.669, 7.004, 21.973], [7.876, 8.764, 17.804], [9.695, 6.969, 18.893], [1.507, 10.495, 23.571], [3.793, 8.741, 21.725], [6.67, 3.5, 21.973], [1.2, 3.576, 19.852], [7.976, 6.993, 23.688], [7.21, 7.045, 19.804], [2.374, 10.495, 18.145], [4.584, 6.955, 17.05], [0.307, 8.718, 20.391], [9.193, 5.25, 23.333], [9.685, 3.536, 18.981], [6.431, 3.329, 17.788], [2.832, 1.747, 23.519], [-0.245, 3.491, 22.629], [2.798, 8.655, 19.896], [6.67, 10.501, 21.976], [8.161, 5.275, 21.56], [2.253, 6.982, 21.731], [7.975, 10.495, 23.698], [-0.246, 6.997, 22.632], [-0.246, 10.495, 22.641], [5.779, 8.751, 22.6], [0.467, 5.244, 24.405], [3.724, 5.244, 21.638], [3.789, 1.762, 21.716], [6.596, 10.508, 18.017], [8.68, 5.23, 19.571], [3.363, 2.01, 17.971], [5.312, 1.544, 18.38], [9.192, 8.749, 23.341], [8.868, 8.748, 19.655], [2.834, 5.251, 23.517], [5.239, 6.247, 13.178], [1.87, 3.371, 17.945], [2.271, 10.49, 21.713], [7.286, 5.289, 17.814], [4.479, 3.77, 17.495], [3.37, 8.594, 17.977], [4.746, 10.499, 21.151], [0.466, 1.749, 24.415], [8.894, 1.756, 19.649], [8.853, 9.246, 14.595], [2.675, 5.271, 19.767], [0.162, 5.267, 20.422], [1.505, 3.496, 23.566], [0.465, 8.744, 24.413], [7.421, 10.467, 19.988], [1.285, 10.496, 19.866], [7.228, 3.505, 19.858], [6.352, 10.559, 16.075], [2.245, 3.527, 21.719], [2.992, 9.019, 16.034], [1.361, 5.368, 10.42], [7.261, 4.266, 13.408], [0.556, 9.875, 12.944], [10.269, 7.627, 16.29], [1.886, 3.359, 14.368], [3.321, 4.43, 12.343], [3.478, 1.244, 16.057], [0.949, 7.988, 13.984], [4.657, 7.858, 14.762], [2.804, 5.278, 16.979], [5.317, 8.951, 18.394], [1.349, 10.73, 14.752], [1.892, 7.136, 17.944], [7.898, 7.129, 11.082], [9.028, 1.304, 15.359], [4.84, 10.431, 11.686], [7.879, 1.682, 17.877]]}, "notes_on_the_results": {"known_limit": "Where our DFT code holds a lanthanide's 4f shell in the core, it uses pslibrary's PAW files with an added f projector. That projector was set by agreement with VASP, so a repeat in VASP isn't wholly independent. "}, "run_times": ["melt and quench of 2 cells with the learned potential PET-MAD, 64 runs (162 atoms): 2,044 to 5,319 s each on 4 vCPUs (AMD EPYC, Intel Xeon).", "r²SCAN relaxation in our DFT code, 128 runs (162 atoms): 120 to 1,355 s each on 16 vCPUs (AMD EPYC, Intel Xeon).", "HSE06 single point in our DFT code, 4 runs (162 atoms): 487 to 841 s each on 16 vCPUs (AMD EPYC)."]}